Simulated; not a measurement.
{"formula": "BaCaZn4", "space_group": "Immm", "property": "electric field gradients and quadrupole couplings", "method": {"name": "r²SCAN", "program": "dft", "known_error": "In our tests on 74 crystals, 83 quadrupole couplings of various elements lay typically 10% from the measured ones, and within 25% four times in five, though small ones can be far off."}, "notes": ["The gradients are for atoms at rest. Vzz is the tensor's principal value of largest size. A coupling is the size of eQVzz/h, for the isotope's tabulated quadrupole moment Q (Stone, IAEA, INDC(NDS)-0833, 2021)."], "caution": "Some of these results are doubtful; see the notes after them.", "structure": {"cell": {"a": 4.449, "b": 7.814, "c": 8.602}, "sites": [["Ba", "2a", 0, 0, 0], ["Ca", "2c", 0.5, 0.5, 0], ["Zn", "8l", 0, 0.3346, 0.238]], "relaxed_in": "r²SCAN", "starting_structure": "a calculated one from the Alexandria database"}, "values": {"sites": {"Ba": {"Vzz_1e21_V_per_m2": -6.81, "asymmetry": 0.14, "isotope": "137Ba", "quadrupole_coupling_size_MHz": 38.9, "highest_NQR_line_MHz": 19.5}, "Ca": {"Vzz_1e21_V_per_m2": 0.82, "asymmetry": 0.97, "isotope": "43Ca", "quadrupole_coupling_size_MHz": 0.807, "highest_NQR_line_MHz": 0.156}, "Zn": {"Vzz_1e21_V_per_m2": 7.18, "asymmetry": 0.13, "Vzz_axis": "at 76° to its shortest bond (to Zn)", "isotope": "67Zn", "quadrupole_coupling_size_MHz": 21.2, "highest_NQR_line_MHz": 6.33}}}, "ground_state": {"method": "r²SCAN", "program": "dft", "energy_above_hull_meV_per_atom": 52, "magnetic_order": "none"}, "notes_on_the_results": {"notes": ["Among the atoms of Zn, Vzz lies along 2 different directions.", "At Ba and Ca, a coarser mesh of k-points may change the gradient by up to a quarter, or by 0.04 × 10²¹ V/m² where it is small.", "Where the asymmetry is near 1, Vzz's sign and axis say little."]}, "run_times": {"this_property": ["r²SCAN single point with electric field gradients (6 atoms, 2,592 k-points): 14 s on 16 vCPUs (AMD EPYC).", "r²SCAN single point with electric field gradients (6 atoms, 1,215 k-points): 24 s on 4 vCPUs (AMD EPYC).", "Together these used 5.3 vCPU-minutes."]}}